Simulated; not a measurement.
{"formula": "Tl2Cu2CrSe4", "space_group": "C2/m", "property": "electric field gradients and quadrupole couplings", "method": {"name": "r²SCAN", "program": "dft", "known_error": "In our tests on 74 crystals, none a known magnet or with a U, 83 quadrupole couplings lay typically 10% from the measured ones, but small ones can be far off, and in four salts with nearly degenerate d orbitals Fe's Mössbauer splittings were mostly 1.6 to 3 times too large."}, "notes": ["The gradients are for atoms at rest. Vzz is the tensor's principal value of largest size. A coupling is the size of eQVzz/h, for the isotope's tabulated quadrupole moment Q (Stone, IAEA, INDC(NDS)-0833, 2021). A site's number counts its element's sites in the structure's order.", "Spin–orbit coupling is left out, which can move the gradients at and beside Tl. In our tests it moved some heavy elements' by next to nothing, and Bi's in Bi₂Se₃ by over half.", "We haven't compared a gradient at Tl with measurement, so the known error doesn't cover it.", "The gradients are those of the magnetic state, whose order, uneven filling of the orbitals or slight distortion can give a site a gradient or an asymmetry that the structure's symmetry forbids. Where it makes a site's atoms differ, the largest is given. An NQR line leaves out the hyperfine field of that order, which would split it.", "The remaining notes are on the crystal's structure and ground state.", "r²SCAN can give a metal moments that are too large, or that the real one lacks, and can choose the wrong order."], "caution": "Some of these results are doubtful; see the notes after them.", "structure": {"cell": {"a": 14.482, "b": 3.82, "c": 7.709, "beta": 109.63}, "sites": [["Tl", "4i", 0.1312, 0, 0.559], ["Cu", "4i", 0.311, 0, 0.0129], ["Cr", "2a", 0, 0, 0], ["Se", "4i", 0.1894, 0, 0.1777], ["Se", "4i", 0.4816, 0, 0.2126]], "relaxed_in": "r²SCAN", "starting_structure": "a calculated one from the Alexandria database"}, "values": {"sites": {"Tl": {"Vzz_1e21_V_per_m2": -3.99, "asymmetry": 0.72}, "Cu": {"Vzz_1e21_V_per_m2": -2.91, "asymmetry": 0.59, "Vzz_axis": "towards a neighbouring Se", "isotope": "63Cu", "quadrupole_coupling_size_MHz": 15.5, "highest_NQR_line_MHz": 8.17}, "Cr": {"Vzz_1e21_V_per_m2": 1.36, "asymmetry": 0.44, "isotope": "53Cr", "quadrupole_coupling_size_MHz": 4.92, "highest_NQR_line_MHz": 2.54}, "Se1": {"Vzz_1e21_V_per_m2": -4.39, "asymmetry": 0.2}, "Se2": {"Vzz_1e21_V_per_m2": -2.83, "asymmetry": 0.28}}}, "ground_state": {"method": "r²SCAN", "program": "dft", "energy_above_hull_meV_per_atom": 21, "magnetic_order": "ferromagnetic", "kind_of_order_is_decided_in_this_method": false}, "notes_on_the_results": {"notes": ["By Löwdin's projections, Cu's d orbitals hold 9.73 electrons, and dxy + dx²−y² − (dxz + dyz)/2 − dz² is −0.06, with z along the axis of Vzz. These counts move charge from anions to cations, so they compare only between sites with like neighbours, and to about 0.03 electron. A positive imbalance makes Vzz more positive, but uneven p orbitals, which aren't counted, often outweigh it.", "At Tl, Cr, Se1 and Se2, a coarser mesh of k-points may change the gradient by up to a quarter, or by 0.04 × 10²¹ V/m² where it is small.", "The remaining notes are on the crystal's structure and ground state.", "The magnetic order is undecided, since the lowest states are too close to rank with confidence."]}, "run_times": {"this_property": ["r²SCAN single point with electric field gradients, 2 runs (9 atoms, spin-polarised): 1.7 min (972 k-points) and 2.6 min (2,112 k-points) on 16 vCPUs (Intel Xeon).", "r²SCAN single point (9 atoms, 600 k-points, spin-polarised): 71 s on 16 vCPUs (Intel Xeon).", "Together these used 88 vCPU-minutes."]}}